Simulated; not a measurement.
{"formula": "SnSbO4", "space_group": "Cmmm", "property": "Bader charges", "method": {"name": "r²SCAN, with Bader's analysis of the density", "program": "our DFT code", "known_error": "In our tests on over 100 crystals, our DFT code's and VASP's mean charges of an element differed by 0.01 e in the median, and by about 0.3 e at most, in perchlorates, where our DFT code's match a calculation with all the electrons."}, "notes": ["Sites are numbered by element in the order of the structure's list, and are given only where an element's atoms differ by 0.05 e or more.", "A Bader charge is not an oxidation state: in a salt it's usually smaller, and in an alloy it also counts how the atoms share the space.", "Our own script averages the atoms' charges, and gives any maximum of the density on a bond between two like atoms of a non-metal or metalloid to those atoms.", "The values leave out spin–orbit coupling."], "values": {"mean_charges_e": {"Sn": 2.56, "Sb": 2.6, "O": -1.29}, "charges_of_unlike_sites_e": {"Sb1": 3.06, "Sb2": 2.14}, "mean_basin_volumes_Å3": {"Sn": 10.5, "Sb": 11.9, "O": 13.5}}, "structure": {"cell": {"a": 6.772, "b": 6.862, "c": 6.591}, "sites": [["Sn", "4k", 0, 0, 0.2468], ["Sb", "2b", 0.5, 0, 0], ["Sb", "2c", 0.5, 0, 0.5], ["O", "4i", 0, 0.2002, 0], ["O", "4j", 0, 0.1817, 0.5], ["O", "8o", 0.3045, 0, 0.2235]], "relaxed_in": "r²SCAN", "starting_structure": "a calculated one from the Alexandria database"}, "ground_state": {"method": "r²SCAN", "program": "our DFT code", "energy_above_hull_meV_per_atom": 118, "magnetic_order": "none"}, "notes_on_the_results": {"notes": ["The remaining notes are on the crystal's structure and ground state.", "At its size, the gap in r²SCAN is typically 20 to 40% too narrow, by our tests, and can be under half the real one."]}, "run_times": {"this_property": ["Our DFT code, r²SCAN single point with Bader charges (12 atoms, 256 k-points): 22 s on 4 vCPUs (AMD EPYC)."]}}